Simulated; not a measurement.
{"material": "amorphous Hf₅₆Y₄₄ oxide", "family": "amorphous high-κ oxides", "design": {"base": "Hf", "second": "Y", "second_percent": 44, "third": null, "third_percent": 0, "fourth": null, "fourth_percent": 0, "nitrogen": 0}, "nominal_atomic_percent": {"Hf": 20.14, "O": 64.03, "Y": 15.83}, "method": "One cell of this glass, which learned potentials quenched from the melt and DFT then relaxed. One cell's values scatter about the glass's. Springs kept the hot anions from pairing. So fast a quench leaves more disorder than a real glass has, and the composition may really crystallise or unmix. VASP then calculated the cells in r²SCAN+rVV10 at one k-point, without spin. A cell counts as relaxed if no force is over 0.15 eV/Å. A learned potential proposes how the ions follow a strain or a field, and directions in which it slides are pinned. That can leave one cell's modulus a fifth too high. The moduli are Voigt's averages, an upper bound. Neighbours are counted within 1.32 times the cation's usual distance to its three nearest anions, and their means are over the cations. The mean bond length averages each kind of bond's median. The formation energy is from the elements' crystals and molecules, whose runs had their own cutoff and k-meshes, with no correction. The electrons' responses are plain r²SCAN's. The spectrum is of independent electrons on a finer mesh, with the empty bands raised by HSE06's shift. Tauc's line is fitted where α is 30,000 to 200,000 per cm, and no gap is given where it ends well below the cells' lowest transitions. The index is at 633 nm, from ε∞ in a finite field, with that spectrum's dispersion.", "check_against_measurements": {"summary": "Against measurements on dense films and bulk glasses of oxides and oxynitrides, this method's mean error, and its root-mean-square error in a change, were: density 1% low and 5% (45 cases); Young's modulus 18% low and 21% (29 cases); index 1% high and 3% (34 cases); dielectric constant κ 3% low and 37% (76 cases); Tauc gap 13% low and 23% (31 cases, and 1 with no value). Over amorphous materials of all sorts, they were 1% high and 2% for 50 bond lengths, and 1% high and 13% for 53 coordination numbers. No formation energy or thermal conductivity was compared.", "properties": {"density": {"bar": "met", "least_change_taken_as_resolved": "12%"}, "Young's modulus": {"bar": "missed, with an error in a change of 21% (23% among films), against a bar of 11% and 64% for predicting no change", "least_change_taken_as_resolved": "26%"}, "refractive index": {"bar": "missed, with an error in a change of 4.1% among films, against a bar of 3.5% and 19% for predicting no change", "least_change_taken_as_resolved": "7%"}, "dielectric constant κ": {"bar": "missed, with an error in a change of 37% (45% among films), against a bar of 15% and 90% for predicting no change", "least_change_taken_as_resolved": "57%"}, "Tauc gap": {"bar": "missed, with an error in a change of 23%, against a bar of 9% and 39% for predicting no change", "least_change_taken_as_resolved": "26%"}, "mean bond length": {"bar": "missed, with an error in a change of 2.7% among films, against a bar of 2% and 22% for predicting no change", "least_change_taken_as_resolved": "4%"}, "mean coordination number": {"bar": "missed, with an error in a change of 13% (15% among films), against a bar of 10% and 69% for predicting no change", "least_change_taken_as_resolved": "17%"}}}, "atoms_in_the_cell": {"Hf": 20, "O": 64, "Y": 16}, "density_g_per_cm3": 7.7, "youngs_modulus_gpa": 134.802, "mean_coordination": 6.389, "mean_bond_length_angstrom": 2.194, "formation_energy_ev_per_atom": -3.803, "static_dielectric_constant": 20.909, "refractive_index": 2.051, "tauc_gap_ev": 5.529, "bulk_modulus_gpa": 136.393, "shear_modulus_gpa": 50.477, "electronic_dielectric_constant": 4.086, "hse06_gap_between_levels_at_gamma_ev": 5.271, "failures": [], "structure_from_the_learned_potential": {"cubic_cell_side_angstrom": 10.945, "positions_angstrom": {"Hf": [[7.303, 8.742, 3.226], [6.392, 7.644, 8.219], [3.954, 10.265, 8.431], [2.484, 4.425, 1.089], [5.793, 5.957, 2.191], [4.141, 1.802, 6.16], [1.481, 9.294, 2.13], [10.113, 10.226, 4.252], [7.553, 0.939, 1.453], [10.794, 4.81, 6.304], [1.054, 1.99, 3.978], [5.05, 4.755, 6.889], [8.275, 5.957, 0.121], [9.094, 0.927, 8.861], [3.616, 1.348, 0.902], [8.117, 4.376, 8.246], [4.337, 10.311, 3.401], [7.644, 5.84, 5.043], [8.899, 3.658, 2.554], [1.907, 10.359, 5.952]], "O": [[5.17, 9.045, 7.322], [2.14, 2.494, 2.011], [10.817, 1.71, 9.306], [9.506, 5.337, 1.635], [5.947, 4.007, 8.602], [5.778, 1.8, 1.08], [2.607, 8.606, 6.626], [7.039, 4.653, 3.406], [3.913, 10.671, 5.493], [7.225, 6.115, 9.257], [10.679, 2.855, 2.691], [3.666, 3.178, 7.635], [3.904, 3.221, 10.791], [5.21, 0.856, 7.715], [9.363, 4.579, 4.476], [4.379, 3.631, 5.178], [2.163, 0.027, 7.916], [10.876, 9.633, 5.983], [7.362, 7.428, 1.498], [8.401, 0.688, 7.022], [6.653, 4.818, 0.72], [6.056, 1.556, 5.288], [6.208, 6.53, 6.383], [9.121, 6.049, 6.826], [7.71, 0.364, 10.396], [1.525, 5.553, 2.429], [9.414, 4.905, 9.739], [8.469, 10.111, 2.001], [3.238, 10.31, 1.532], [4.203, 4.644, 2.564], [7.904, 2.565, 9.064], [1.309, 10.814, 3.855], [1.1, 3.705, 5.035], [3.18, 8.796, 9.523], [4.626, 6.347, 8.357], [3.543, 6.009, 6.056], [9.807, 9.917, 9.189], [0.402, 10.614, 1.037], [5.834, 9.415, 4.505], [2.654, 5.621, 10.323], [4.562, 0.162, 10.204], [7.812, 8.734, 7.396], [7.704, 2.052, 3.233], [0.602, 7.72, 8.714], [10.833, 8.641, 3.176], [8.619, 7.352, 4.151], [0.932, 3.856, 10.874], [5.852, 9.881, 2.031], [8.223, 10.012, 4.644], [1.034, 4.954, 7.958], [2.158, 1.508, 5.708], [10.216, 1.264, 4.674], [0.711, 6.306, 5.218], [8.874, 2.328, 0.935], [6.351, 8.685, 9.942], [9.54, 7.452, 10.663], [1.332, 8.112, 0.592], [2.114, 1.207, 10.519], [3.142, 8.668, 3.587], [6.012, 7.021, 3.863], [4.654, 6.815, 0.83], [9.538, 3.376, 7.069], [4.093, 1.311, 3.082], [7.038, 4.145, 6.268]], "Y": [[9.882, 8.232, 7.388], [1.824, 2.896, 8.979], [4.905, 5.228, 10.175], [10.567, 6.481, 3.336], [1.014, 9.731, 9.945], [5.578, 2.861, 3.415], [2.492, 6.857, 7.985], [4.408, 7.964, 5.449], [2.605, 5.087, 4.353], [6.675, 10.461, 6.293], [8.328, 9.184, 10.864], [5.87, 1.968, 9.605], [4.622, 8.91, 0.33], [0.193, 1.889, 0.659], [8.319, 2.289, 5.549], [0.371, 6.1, 10.247]]}}, "structure_relaxed_by_dft": {"cubic_cell_side_angstrom": 10.907, "positions_angstrom": {"Hf": [[7.283, 8.706, 3.27], [6.377, 7.62, 8.199], [3.892, 10.235, 8.363], [2.483, 4.426, 1.061], [5.792, 5.958, 2.186], [4.108, 1.797, 6.097], [1.522, 9.234, 2.12], [10.041, 10.213, 4.072], [7.471, 0.873, 1.505], [10.764, 4.766, 6.257], [1.087, 1.974, 3.922], [5.028, 4.727, 6.86], [8.245, 5.928, 0.116], [9.036, 0.907, 8.856], [3.577, 1.355, 0.9], [8.091, 4.341, 8.215], [4.33, 10.316, 3.423], [7.629, 5.803, 5.045], [8.855, 3.611, 2.533], [1.819, 10.325, 5.929]], "O": [[5.158, 9.021, 7.315], [2.125, 2.509, 1.975], [10.755, 1.693, 9.277], [9.459, 5.293, 1.625], [5.922, 3.994, 8.569], [5.711, 1.792, 1.144], [2.597, 8.612, 6.635], [7.021, 4.645, 3.385], [3.864, 10.624, 5.49], [7.204, 6.08, 9.221], [10.655, 2.855, 2.669], [3.651, 3.175, 7.584], [3.894, 3.205, 10.734], [5.156, 0.872, 7.681], [9.329, 4.522, 4.468], [4.355, 3.64, 5.142], [2.072, 0.018, 7.91], [10.798, 9.606, 5.867], [7.346, 7.413, 1.519], [8.354, 0.694, 7.019], [6.628, 4.791, 0.721], [6.018, 1.531, 5.247], [6.193, 6.505, 6.367], [9.08, 6.0, 6.779], [7.663, 0.344, 10.412], [1.515, 5.549, 2.398], [9.386, 4.877, 9.7], [8.557, 10.078, 2.113], [3.275, 10.299, 1.553], [4.184, 4.642, 2.523], [7.864, 2.549, 9.068], [1.323, 10.767, 3.814], [1.122, 3.689, 4.992], [3.195, 8.765, 9.495], [4.617, 6.337, 8.323], [3.522, 5.994, 6.041], [9.754, 9.873, 9.177], [0.408, 10.579, 1.073], [5.808, 9.393, 4.508], [2.659, 5.626, 10.278], [4.53, 0.167, 10.155], [7.797, 8.692, 7.357], [7.656, 2.022, 3.234], [0.586, 7.708, 8.664], [10.848, 8.566, 3.15], [8.604, 7.316, 4.146], [0.936, 3.842, 10.803], [5.933, 9.973, 2.044], [8.206, 9.956, 4.684], [1.03, 4.93, 7.92], [2.103, 1.493, 5.709], [10.184, 1.259, 4.597], [0.701, 6.29, 5.201], [8.811, 2.279, 0.951], [6.385, 8.637, 9.938], [9.542, 7.41, 10.676], [1.371, 8.087, 0.565], [2.089, 1.183, 10.474], [3.176, 8.632, 3.56], [5.995, 7.007, 3.872], [4.663, 6.824, 0.822], [9.517, 3.34, 7.046], [3.986, 1.356, 3.175], [7.012, 4.111, 6.24]], "Y": [[9.864, 8.199, 7.282], [1.791, 2.858, 8.909], [4.896, 5.228, 10.14], [10.526, 6.435, 3.297], [1.001, 9.716, 9.899], [5.548, 2.867, 3.382], [2.483, 6.835, 7.966], [4.392, 7.945, 5.441], [2.604, 5.092, 4.318], [6.652, 10.428, 6.298], [8.351, 9.141, 10.877], [5.824, 1.967, 9.589], [4.634, 8.918, 0.313], [0.167, 1.892, 0.646], [8.309, 2.261, 5.514], [0.37, 6.067, 10.192]]}}, "run_times": ["melt and quench on the learned potential PET-MAD-S 1.6 (with VASP's single points, to correct its pressure), 6 runs (100 to 103 atoms): 3,590 to 13,707 s each on 4 vCPUs (AMD EPYC, Intel Xeon).", "r²SCAN+rVV10 relaxation in VASP, 6 runs (100 to 103 atoms): 349 to 1,553 s each on 16 vCPUs (AMD EPYC, Intel Xeon).", "r²SCAN response to a field in VASP, 4 runs (100 to 103 atoms): 1,778 to 3,798 s each on 16 vCPUs (AMD EPYC).", "r²SCAN+rVV10 force constants in VASP, 4 runs (100 to 103 atoms): 570 to 1,374 s each on 16 vCPUs (AMD EPYC, Intel Xeon).", "r²SCAN+rVV10 elastic constants in VASP, 6 runs (100 to 103 atoms): 1,187 to 1,777 s each on 16 vCPUs (AMD EPYC, Intel Xeon).", "HSE06 levels in VASP, 4 runs (100 to 103 atoms): 174 to 510 s each on 16 vCPUs (AMD EPYC, Intel Xeon).", "r²SCAN optical spectrum in VASP, 4 runs (100 to 103 atoms): 530 to 1,240 s each on 16 vCPUs (AMD EPYC, Intel Xeon)."]}